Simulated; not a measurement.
{"formula": "MnTe2", "space_group": "Pnnm", "property": "relaxed structure and formation energy", "method": {"name": "r²SCAN", "program": "dft", "known_error": "On magnetic metals in our tests, it missed measured formation enthalpies by 0.08 eV per atom and volumes by 2% on average. Its competing phases and elements may have used any of our builds. Put on one zero, their energies agreed within 0.13 meV per atom in nine of ten, but about one magnetic run in fifty ended in another state."}, "notes": ["A learned potential took the relaxation's first steps, and DFT finished it. No distortion of lower symmetry was looked for, except any that an order of spins or orbitals brings, so the crystal may be unstable against one.", "The values with spin–orbit coupling rest on a further run, with no atom moved and the spins started along c. All the others leave it out.", "The hull is built from a list of measured and predicted phases of these elements, in the same method. Most of those were relaxed by a learned potential and then loosely by DFT, which in a few left the potential's cell as it was.", "In our tests the cohesive energies of 22 transition metals missed by 0.4 eV per atom on average, and a compound carries its elements' errors in proportion.", "The states at the Fermi level are averaged over about 0.1 eV.", "r²SCAN can give a metal moments that are too large, or that the real one lacks, and can choose the wrong order.", "r²SCAN's large moments on Mn made several metals' volumes over 5% too large in our tests."], "values": {"formation_energy_eV_per_atom": -0.379, "energy_above_hull_meV_per_atom": 26, "cohesive_energy_eV_per_atom": 2.97, "band_gap_eV": 0.0, "states_at_fermi_level_per_eV_per_atom": 0.15, "unenhanced_sommerfeld_coefficient_mJ_per_K2_per_mol_of_atoms": 0.35, "density_g_per_cm3": 6.02, "volume_Å3_per_atom": 28.52, "magnetic_order": "antiferromagnetic", "kind_of_order_is_decided_in_this_method": true, "net_moment_μB_per_formula_unit": 0.0, "formation_energy_with_spin_orbit_eV_per_atom": -0.372, "band_gap_with_spin_orbit_eV": 0.0, "states_at_fermi_level_with_spin_orbit_per_eV_per_atom": 0.14, "dimensions_of_bonding": 3, "is_polar": false, "nearest_neighbours_Å": {"Te–Te": 2.79, "Mn–Te": 2.86}, "neighbours": {"Mn": "6 Te (2 at 2.86 and 4 at 2.90 Å) [MnTe₆ octahedron, angles 85 to 95°]", "Te": "1 Te at 2.79 Å and 3 Mn (1 at 2.86 and 2 at 2.90 Å)"}, "lowest_mixture_of_other_formulas": [{"formula": "MnTe", "space_group": "P4/nmm", "share_of_atoms": 0.667, "formation_energy_eV_per_atom": -0.607, "structure_is_from": "our own calculations"}, {"formula": "Te", "share_of_atoms": 0.333}], "energy_above_that_mixture_meV_per_atom": 26}, "measured": ["Measured on MnTe2 (Pa-3): density 6.15 g/cm³ (from lattice constant).", "Measured on MnTe2 (Pa-3): formation enthalpy -30 kcal/mol (298 K).", "Measured on MnTe2 (cubic, Pa-3): formation enthalpy -123.4 kJ/mol (298 K).", "Measured on MnTe2 (Pa-3): volume 27.89 Å³/atom (diffraction)."], "structure": {"cell": {"a": 5.733, "b": 6.959, "c": 4.289}, "sites": [["Mn", "2a", 0, 0, 0], ["Te", "4g", 0.1937, 0.3786, 0]], "relaxed_in": "r²SCAN", "before_relaxation": {"source": "a calculated one from the Materials Cloud three-dimensional crystals database, as copied in the data set Massive Atomic Diversity", "space_group": "Pnnm", "cell": {"a": 5.445, "b": 6.338, "c": 3.673}, "sites": [["Mn", "2a", 0, 0, 0], ["Te", "4g", 0.2141, 0.3552, 0]]}}, "notes_on_the_results": {"notes": ["Through its 6 Te, Mn shares edges with 2 Mn, and corners with 8 Mn (Mn–Te–Mn 120°).", "The formation energy is relative to antiferromagnetic δ-Mn (lower in r²SCAN than its usual form) and trigonal Te.", "Another structure of this formula, a measured one (COD 1011352) in space group Pa-3, lies 26 meV per atom below the crystal. That structure has a formation energy of −0.405 eV per atom and 27.9 Å³ per atom, and is listed with 12 atoms in its primitive cell. On its own mesh of k-points, that structure's gap is zero in r²SCAN (a full calculation may find another magnetic order, and a gap that differs by about 1 eV).", "The MnTe in the mixture lies 49 meV per atom below its usual form, which is in space group P6_3/mmc (COD 1537607).", "It has no gap, as the valence and conduction bands overlap, by at least 0.57 eV.", "With spin–orbit coupling it has no gap, as the valence and conduction bands overlap by at least 0.47 eV. Without it there is none, as they overlap by at least 0.55 eV. The two overlaps come from different k-points, so a change in them needn't all be the coupling's."]}, "run_times": {"relaxation_and_ground_state": ["r²SCAN single point, 19 runs (6 atoms, spin-polarised): from 8 s (72 k-points) to 33 s (540 k-points) on 4 vCPUs (AMD EPYC), summing to 5.2 min.", "r²SCAN single point, 15 runs (spin-polarised): from 7 s (12 atoms, 150 k-points, light settings) to 13 s (12 atoms, 189 k-points, light settings) on 16 vCPUs (AMD EPYC), summing to 2.6 min.", "r²SCAN relaxation, 7 runs (spin-polarised): from 8 s (12 atoms, 60 k-points, 2 steps) to 39 s (12 atoms, 120 k-points, 9 steps) on 16 vCPUs (AMD EPYC), summing to 2.1 min.", "r²SCAN single point with band energies, 3 runs (6 atoms, 480 k-points, spin-polarised): from 13 s (bands at 34 k-points) to 23 s (bands at 378 k-points) on 16 vCPUs (AMD EPYC), summing to 49 s.", "r²SCAN single point with density of states (6 atoms, 128 k-points, 1,024-point k-mesh for the density of states, spin-polarised): 10 s on 16 vCPUs (AMD EPYC).", "r²SCAN+SOC single point with density of states (6 atoms, 128 k-points, 1,024-point k-mesh for the density of states): 90 s on 16 vCPUs (AMD EPYC).", "r²SCAN+SOC single point with band energies (6 atoms, 128 k-points, bands at 19 k-points): 41 s on 16 vCPUs (AMD EPYC).", "Together these used 2.4 vCPU-hours."]}}